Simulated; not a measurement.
{"title": "BCl₃(g) + H* → BCl₂* + HCl(g), at a surface Ge atom on H-covered Ge(110)", "sort": "exchange with a surface group", "process": "epitaxy on Ge from the vapour, or its doping, pretreatment or contamination", "equation": "BCl₃(g) + H* → BCl₂* + HCl(g)", "surface": "H-covered Ge(110): unreconstructed. Each dangling bond bears H. The site is a surface Ge atom. In the equation, * marks a group on the surface.", "molecules": ["boron trichloride"], "series": [{"series": "exchange with a surface group, as the reaction changes (crystal: Ge; face: (110); cover of the other sites: H; at a surface Ge atom)", "what_changes": "the reaction", "here": "BCl₃(g) + H* → BCl₂* + HCl(g)"}, {"series": "exchange with a surface group, as the crystal changes (reaction: BCl₃(g) + H* → BCl₂* + HCl(g); face: (110); cover of the other sites: H)", "what_changes": "the crystal", "here": "Ge, at a surface Ge atom"}, {"series": "exchange with a surface group, as the face changes (reaction: BCl₃(g) + H* → BCl₂* + HCl(g); crystal: Ge; cover of the other sites: H; at a surface Ge atom)", "what_changes": "the face", "here": "(110)"}], "method": {"slab": "The slab has 5 atomic layers, and was built at the bulk's r²SCAN+rVV10 lattice constants. Its lowest layer is held, as is the underside's ending of H. The top's reconstruction and cover were chosen, and weren't tested against others. For this record DFT relaxed all but the 24 held atoms of the slab's 84 (Ge₆₀H₂₄), in a periodic cell of 12.00 by 11.31 Å at 90° (1.36 nm²) that is 25 Å high.", "dft": "Plane-wave PAW DFT in our DFT code, with a cutoff of 510 eV (around which the plane waves fade out), a 2×2 mesh of k-points shifted from Γ by 0.5 and 0.5 of a step, Gaussian smearing of 0.02 eV and a dipole correction. Each gas is one molecule in a box, at the same cutoff. Structures were converged on r²SCAN+rVV10's own forces, to 0.03 eV/Å unless a doubt says otherwise, by our optimiser, in which a learned potential only chooses the next point. Each energy is then a single point with a search for lower electronic states, magnetic ones included. The values in HSE06-D3(BJ), rev-vdW-DF2, RPBE and ωB97M-V are such single points on r²SCAN+rVV10's structures, and not those methods' own minima or saddles. RPBE has no dispersion term, so can put a state that dispersion binds, as it does a large adsorbed molecule, far too high.", "search": "Paths were searched with the potential PET-MAD (PET-MAD-S 1.6, learned from r²SCAN without spin), with D3(BJ) added. From 1 choice of reacting atoms it relaxed 96 poses with the bonds half made, tried to climb from 2 of them to saddles, and drove the bonds from 10 other starts, and found 12 paths, repeats included. One of the lowest paths was then tried in DFT. Each saddle has a negative curvature in DFT, and was followed down on both sides. A lower path, or another reaction altogether, may exist. Any barrier between the gas and the path's start wasn't searched for in DFT.", "clusters": "A value “on a cluster” is the slab's in ωB97M-V, plus the named method's less ωB97M-V's on H10BCl3Ge4, which is cut from each structure around the reacting atoms, with H on its 7 cut bonds. A gas is its own cluster. Those runs are our DFT code's, all-electron and scalar-relativistic, with the functionals in x2c-TZVPPall with added diffuse functions, and with no counterpoise correction. CCSD(T) is on restricted Hartree–Fock orbitals, with a frozen core and frozen natural orbitals, in x2c-TZVPPall, and MP2 adds the step to x2c-QZVPPall with diffuse functions, without extrapolating. Whatever the cluster leaves out, such as most of a molecule's binding by dispersion, stays the hybrid's. As a test of the cut, the change from r²SCAN+rVV10 to ωB97M-V in the barrier differs by 0.00 eV between cluster and slab, or 0% of that value.", "zero_point_terms": "They are harmonic, from the vibrations of 11 atoms at and around the reacting bonds, with all the others held. Each is for r²SCAN+rVV10's own states, and needn't suit a method whose value is between others.", "warnings": "The optimiser's points go through the program's interface for dynamics, which can warn of a trajectory's energy whenever the search jumps to an unrelated structure. A real change of electronic state at a given structure shows against its single point, and is then listed as a doubt."}, "known_errors": ["This sort of step hasn't been checked against measurements. Where 17 of our saddles' energies from the gas were set against experiments, mostly for small molecules on silicon and metals, r²SCAN+rVV10 was off by 0.38 eV on average (70% of their mean size), and too low in 16. On the same structures the error was 0.30 eV (55%) in rev-vdW-DF2, 0.28 eV (51%) in RPBE.", "In 94 random steps of this kind, a second search with two to four times the tries found a path more than 0.1 eV lower, or one with no barrier, in 6, where barriers averaged 1.0 eV. Six slower ones hadn't ended, and neither search can find a mechanism that wasn't among its routes.", "On our structures, mostly of non-metals, VASP's single points repeated 133 of r²SCAN+rVV10's barriers to 0.008 eV on average (1% of their mean size), and 159 reaction energies to 0.012 eV (1%). A finer k-mesh moved such values by under 0.01 eV on average (under 1%), and by 0.17 eV at most.", "Energies are electronic ones, extrapolated to no smearing, with no zero-point, thermal or entropy terms and no spin–orbit coupling. They hold for this slab and coverage, and the slab's size wasn't varied for this case."], "reacting_bonds": {"site_and_mechanism": "the two bonds swap partners", "bonds_to_form": ["B85–Ge8", "Cl86–H83"], "bonds_to_break": ["Ge8–H83"], "bonds_free_to_break_or_stay": ["B85–Cl86"]}, "outcome": "One saddle was found on the path.", "values": [{"quantity": "barrier", "definition": "The energy of the saddle less that of the path's start.", "eV": {"r²SCAN+rVV10": 1.69, "CCSD(T) on a cluster": 1.99, "HSE06-D3(BJ)": 1.7, "rev-vdW-DF2": 1.6, "RPBE": 1.94, "ωB97M-V": 2.03}, "agreement": "The slab's 4 methods with dispersion span 0.43 eV, or 25% of r²SCAN+rVV10's value.", "zero_point_term_to_add_eV": {"r²SCAN+rVV10": -0.07}}, {"quantity": "saddle's energy from the gas", "definition": "The energy of the saddle less that of the reactants apart. It's negative where the saddle lies below the gas's level.", "eV": {"r²SCAN+rVV10": 1.41, "CCSD(T) on a cluster": 1.67, "HSE06-D3(BJ)": 1.33, "rev-vdW-DF2": 1.33, "RPBE": 2.09, "ωB97M-V": 1.7}, "agreement": "The slab's 4 methods with dispersion agree on the sign, and span 0.37 eV, or 26% of r²SCAN+rVV10's value. RPBE, without dispersion, has the same sign as r²SCAN+rVV10.", "zero_point_term_to_add_eV": {"r²SCAN+rVV10": -0.06}}, {"quantity": "reverse barrier", "definition": "The energy of the saddle less that of the path's end.", "eV": {"r²SCAN+rVV10": 0.82, "CCSD(T) on a cluster": 1.19, "HSE06-D3(BJ)": 0.91, "rev-vdW-DF2": 0.77, "RPBE": 1.03, "ωB97M-V": 1.16}, "agreement": "The slab's 4 methods with dispersion span 0.39 eV, or 48% of r²SCAN+rVV10's value.", "zero_point_term_to_add_eV": {"r²SCAN+rVV10": -0.05}}, {"quantity": "largest rise", "definition": "Each method's own largest rise from one state to a later one, between the reactants and the products, among the states that it calculated. In r²SCAN+rVV10 it's from the path's start to the saddle.", "eV": {"r²SCAN+rVV10": 1.69, "CCSD(T) on a cluster": 1.99, "HSE06-D3(BJ)": 1.7, "rev-vdW-DF2": 1.6, "RPBE": 2.09, "ωB97M-V": 2.03}, "agreement": "The slab's 4 methods with dispersion span 0.43 eV, or 25% of r²SCAN+rVV10's value.", "zero_point_term_to_add_eV": {"r²SCAN+rVV10": -0.07}}, {"quantity": "adsorption energy", "definition": "The energy of the path's start less that of the reactants apart. It's negative where the gas binds, before it reacts. Only places near the reacting sites were searched.", "eV": {"r²SCAN+rVV10": -0.28, "CCSD(T) on a cluster": -0.32, "HSE06-D3(BJ)": -0.37, "rev-vdW-DF2": -0.27, "RPBE": 0.15, "ωB97M-V": -0.33}, "agreement": "The slab's 4 methods with dispersion agree on the sign, and span 0.10 eV, or 36% of r²SCAN+rVV10's value. RPBE, without dispersion, has the opposite sign to r²SCAN+rVV10.", "zero_point_term_to_add_eV": {"r²SCAN+rVV10": 0.01}}, {"quantity": "reaction energy", "definition": "The energy of the products apart less that of the reactants apart. It's negative where the step releases energy. The surface after was relaxed from this path's end, and may not be in its lowest form.", "eV": {"r²SCAN+rVV10": 0.73, "CCSD(T) on a cluster": 0.62, "HSE06-D3(BJ)": 0.59, "rev-vdW-DF2": 0.69, "RPBE": 1.03, "ωB97M-V": 0.69}, "agreement": "The slab's 4 methods with dispersion agree on the sign, and span 0.14 eV, or 19% of r²SCAN+rVV10's value. RPBE, without dispersion, has the same sign as r²SCAN+rVV10.", "zero_point_term_to_add_eV": {"r²SCAN+rVV10": -0.04}}, {"quantity": "reaction energy to the lowest product found", "definition": "The same equation's energy, to the lowest product of a separate search over sites and conformers, which a learned potential proposed and DFT relaxed. No path to that product was calculated. This case's series take this value. In it Ge8 is bonded to B85, Ge5, Ge4 and Ge20; B85 is bonded to Cl88, Cl87 and Ge8.", "eV": {"r²SCAN+rVV10": 0.67, "HSE06-D3(BJ)": 0.53, "rev-vdW-DF2": 0.65, "RPBE": 1.0, "ωB97M-V": 0.62}, "agreement": "The slab's 4 methods with dispersion agree on the sign, and span 0.14 eV, or 21% of r²SCAN+rVV10's value. RPBE, without dispersion, has the same sign as r²SCAN+rVV10."}, {"quantity": "reaction energy before anything leaves", "definition": "The energy of the path's end less that of the reactants apart.", "eV": {"r²SCAN+rVV10": 0.58, "CCSD(T) on a cluster": 0.48, "HSE06-D3(BJ)": 0.42, "rev-vdW-DF2": 0.56, "RPBE": 1.06, "ωB97M-V": 0.54}, "agreement": "The slab's 4 methods with dispersion agree on the sign, and span 0.16 eV, or 28% of r²SCAN+rVV10's value. RPBE, without dispersion, has the same sign as r²SCAN+rVV10.", "zero_point_term_to_add_eV": {"r²SCAN+rVV10": -0.01}}, {"quantity": "desorption energy of what leaves", "definition": "The energy of the products apart less that of the path's end. It includes the surface's relaxation afterwards, and no barrier to it was searched for.", "eV": {"r²SCAN+rVV10": 0.14, "CCSD(T) on a cluster": 0.14, "HSE06-D3(BJ)": 0.17, "rev-vdW-DF2": 0.14, "RPBE": -0.03, "ωB97M-V": 0.14}, "agreement": "The slab's 4 methods with dispersion agree on the sign, and span 0.03 eV, or 21% of r²SCAN+rVV10's value.", "zero_point_term_to_add_eV": {"r²SCAN+rVV10": -0.03}}], "rate_constants": {"about": "log₁₀ of rates in s⁻¹ over one saddle at one site, by harmonic transition-state theory. Each takes its method's energies, and r²SCAN+rVV10's quantum vibrations of the atoms that the zero-point terms cover, with those under 50 cm⁻¹ raised to that. The spread is that of the methods with dispersion. It isn't the whole error, since tunnelling, other paths, anharmonic motion and the other atoms' entropy are left out. None is given where a barrier is too low for the theory, or from a molecule that the method binds by under 3kT. They haven't been checked against measurements, and aren't rates of growth or etching.", "tables": [{"of": "From the gas over the saddle. It's for a free site and an ideal gas at 1 Torr, and holds while adsorbed molecules mostly desorb again. None is given where they would mostly fill the site.", "rates": [{"celsius": 300, "log10_per_second": {"r²SCAN+rVV10": -10.4, "CCSD(T) on a cluster": -12.8, "HSE06-D3(BJ)": -9.7, "rev-vdW-DF2": -9.7, "RPBE": -16.4, "ωB97M-V": -13.0}, "spread_in_decades": 3.3}, {"celsius": 400, "log10_per_second": {"r²SCAN+rVV10": -8.5, "CCSD(T) on a cluster": -10.5, "HSE06-D3(BJ)": -7.9, "rev-vdW-DF2": -7.9, "RPBE": -13.6, "ωB97M-V": -10.7}, "spread_in_decades": 2.8}, {"celsius": 500, "log10_per_second": {"r²SCAN+rVV10": -7.1, "CCSD(T) on a cluster": -8.8, "HSE06-D3(BJ)": -6.6, "rev-vdW-DF2": -6.6, "RPBE": -11.5, "ωB97M-V": -9.0}, "spread_in_decades": 2.4}]}, {"of": "From the path's start over the saddle. The molecule can desorb instead, so this doesn't rank gases by how readily they react.", "rates": [{"celsius": 300, "log10_per_second": {"r²SCAN+rVV10": -2.0, "CCSD(T) on a cluster": -4.7, "HSE06-D3(BJ)": -2.1, "rev-vdW-DF2": -1.2, "RPBE": null, "ωB97M-V": -5.0}, "spread_in_decades": 3.8}, {"celsius": 400, "log10_per_second": {"r²SCAN+rVV10": 0.1, "CCSD(T) on a cluster": -2.1, "HSE06-D3(BJ)": 0.1, "rev-vdW-DF2": 0.8, "RPBE": null, "ωB97M-V": -2.4}, "spread_in_decades": 3.2}, {"celsius": 500, "log10_per_second": {"r²SCAN+rVV10": 1.7, "CCSD(T) on a cluster": -0.3, "HSE06-D3(BJ)": 1.7, "rev-vdW-DF2": 2.3, "RPBE": null, "ωB97M-V": -0.5}, "spread_in_decades": 2.8}]}]}, "states": {"about": "All of these are r²SCAN+rVV10's, unless a key names another method. An atom's number is its place in the cell, and a bonded neighbour is any atom within about 1.3 times the sum of the covalent radii, which at a saddle can be a mere contact. Energies count from the surface before the step, with any arriving gas far away. An imaginary wavenumber is from DFT's curvature along a direction that the optimiser's model gave, so its size is a lower limit. Stiff vibrations are the harmonic ones above 1300 cm⁻¹, of the atoms around the reacting bonds alone. Bader's charges are left out where their basins were doubtful, and on a slab with covalent bonds between like atoms, where their signs can mislead. Löwdin's are on another scale, and are too positive by the electrons that their orbitals miss, as their mean shows. A slab's gap and edges are those of the whole thin slab at its k-points, surface states and underside included, so they aren't the material's own. Those points omit Γ, so they can overstate even the slab's gap, and serve only to compare states. Where a molecule has no bound empty level, its LUMO is a state of its box. The dipole is the whole cell's, and is positive where its positive end is on top.", "in_order": [{"state": "the surface before the step", "is": "a minimum", "lengths_Å": {"Ge8–H83": 1.54}, "stiff_vibrations_per_cm": [2039, 2040, 2045], "bonded_neighbours_Å": {"Ge8": "H83 1.54, Ge5 2.43, Ge4 2.43, Ge20 2.44", "H83": "Ge8 1.54"}, "loewdin_charges_e": {"Ge8": 0.09, "H83": -0.02, "mean of all atoms": 0.03}, "gap_eV": {"r²SCAN+rVV10": 2.12, "HSE06-D3(BJ)": 2.48}, "band_edges_from_the_vacuum_eV": {"r²SCAN+rVV10": {"highest_filled": -4.96, "lowest_empty": -2.84}, "HSE06-D3(BJ)": {"highest_filled": -5.13, "lowest_empty": -2.65}}, "dipole_e_Å": 0.01}, {"state": "the arriving gas", "is": "a molecule of BCl₃", "lengths_Å": {"B85–Cl86": 1.74}, "bonded_neighbours_Å": {"B85": "Cl86 1.74, Cl87 1.74, Cl88 1.74", "Cl86": "B85 1.74"}, "loewdin_charges_e": {"B85": 0.2, "Cl86": 0.01, "mean of all atoms": 0.06}, "homo_lumo_gap_eV": {"r²SCAN+rVV10": 5.6, "HSE06-D3(BJ)": 6.52}}, {"state": "the path's start", "is": "a minimum", "energy_eV": -0.28, "lengths_Å": {"B85–Ge8": 3.82, "Cl86–H83": 3.03, "Ge8–H83": 1.54, "B85–Cl86": 1.74}, "stiff_vibrations_per_cm": [2040, 2045, 2049], "bonded_neighbours_Å": {"Ge8": "H83 1.54, Ge20 2.43, Ge4 2.43, Ge5 2.43", "H83": "Ge8 1.54", "B85": "Cl86 1.74, Cl87 1.74, Cl88 1.74", "Cl86": "B85 1.74"}, "loewdin_charges_e": {"Ge8": 0.09, "H83": -0.04, "B85": 0.18, "Cl86": 0.01, "mean of all atoms": 0.03}, "gap_eV": {"r²SCAN+rVV10": 2.12, "HSE06-D3(BJ)": 2.48}, "dipole_e_Å": -0.01}, {"state": "the saddle", "is": "a saddle", "energy_eV": 1.41, "lengths_Å": {"B85–Ge8": 2.26, "Cl86–H83": 1.56, "Ge8–H83": 2.04, "B85–Cl86": 2.37}, "angles_deg": {"H83–Ge8–B85": 39, "Cl86–B85–Ge8": 102, "Ge8–H83–Cl86": 170, "B85–Cl86–H83": 36}, "imaginary_wavenumber_per_cm": 688, "stiff_vibrations_per_cm": [1390, 2071, 2073], "bonded_neighbours_Å": {"Ge8": "B85 2.26, Ge4 2.44, Ge5 2.46, Ge20 2.50", "H83": "B85 1.45, Cl86 1.56", "B85": "H83 1.45, Cl87 1.75, Cl88 1.76, Ge8 2.26", "Cl86": "H83 1.56"}, "loewdin_charges_e": {"Ge8": 0.13, "H83": 0.21, "B85": 0.0, "Cl86": -0.21, "mean of all atoms": 0.03}, "gap_eV": {"r²SCAN+rVV10": 1.93, "HSE06-D3(BJ)": 2.33}, "dipole_e_Å": -0.33}, {"state": "the path's end", "is": "a minimum", "energy_eV": 0.58, "lengths_Å": {"B85–Ge8": 2.06, "Cl86–H83": 1.28, "Ge8–H83": 4.68, "B85–Cl86": 3.99}, "stiff_vibrations_per_cm": [2047, 2049, 2884], "bonded_neighbours_Å": {"Ge8": "B85 2.06, Ge5 2.45, Ge4 2.45, Ge20 2.46", "H83": "Cl86 1.28", "B85": "Cl87 1.74, Cl88 1.77, Ge8 2.06", "Cl86": "H83 1.28"}, "loewdin_charges_e": {"Ge8": 0.08, "H83": 0.26, "B85": 0.01, "Cl86": -0.2, "mean of all atoms": 0.03}, "gap_eV": {"r²SCAN+rVV10": 1.79, "HSE06-D3(BJ)": 2.21}, "dipole_e_Å": -0.13}, {"state": "the surface after the step", "is": "a minimum", "lengths_Å": {"B85–Ge8": 2.06}, "stiff_vibrations_per_cm": [2049, 2052], "bonded_neighbours_Å": {"Ge8": "B85 2.06, Ge5 2.44, Ge4 2.45, Ge20 2.46", "B85": "Cl87 1.74, Cl88 1.75, Ge8 2.06"}, "loewdin_charges_e": {"Ge8": 0.08, "B85": 0.02, "mean of all atoms": 0.03}, "gap_eV": {"r²SCAN+rVV10": 1.88, "HSE06-D3(BJ)": 2.29}, "band_edges_from_the_vacuum_eV": {"r²SCAN+rVV10": {"highest_filled": -5.05, "lowest_empty": -3.18}, "HSE06-D3(BJ)": {"highest_filled": -5.23, "lowest_empty": -2.94}}, "dipole_e_Å": -0.07}, {"state": "the leaving gas", "is": "a molecule of HCl", "lengths_Å": {"Cl86–H83": 1.28}, "stiff_vibrations_per_cm": [2972], "bonded_neighbours_Å": {"H83": "Cl86 1.28", "Cl86": "H83 1.28"}, "loewdin_charges_e": {"H83": 0.28, "Cl86": -0.19, "mean of all atoms": 0.05}, "homo_lumo_gap_eV": {"r²SCAN+rVV10": 7.77, "HSE06-D3(BJ)": 8.29}}]}, "structures": {"about": "Positions in Å of the reacting groups and the atoms that hold them, with the vacuum along +z. The slab is periodic in its plane, so two bonded atoms may be printed a cell apart. The minima and saddles are r²SCAN+rVV10's.", "the path's start": "Ge4 2.00 4.25 15.19; Ge5 6.01 4.27 15.21; Ge8 4.00 5.64 15.17; Ge20 4.00 7.07 13.20; H83 3.98 6.58 16.39; B85 4.29 6.15 18.94; Cl86 3.17 7.47 19.18; Cl87 5.99 6.46 18.80; Cl88 3.70 4.51 18.89", "the saddle": "Ge4 1.95 4.18 15.18; Ge5 6.07 4.20 15.19; Ge8 3.99 5.50 15.29; Ge20 4.00 7.07 13.35; H83 3.19 6.50 16.89; B85 4.31 5.83 17.51; Cl86 2.39 7.07 18.10; Cl87 5.66 6.83 18.01; Cl88 4.02 4.29 18.31", "the path's end": "Ge4 1.99 4.22 15.18; Ge5 6.01 4.21 15.16; Ge8 4.01 5.60 15.26; Ge20 4.00 7.09 13.29; H83 1.92 5.72 19.44; B85 4.02 6.23 17.22; Cl86 0.72 6.18 19.46; Cl87 3.97 7.85 17.84; Cl88 4.08 4.92 18.41"}, "run_times": ["relaxations with the learned potential PET-MAD and D3(BJ) (84 atoms): 24 s on 8 vCPUs (AMD EPYC).", "search for the step's paths with the learned potential PET-MAD and D3(BJ) (88 atoms): 540 s on 16 vCPUs (AMD EPYC).", "r²SCAN+rVV10 relaxation in our DFT code, with the learned potential PET-MAD choosing the steps, 6 runs (84 to 88 atoms): 52 to 250 s each on 16 vCPUs (AMD EPYC).", "r²SCAN+rVV10 single point in our DFT code, with a search for lower electronic states, 9 runs (84 to 88 atoms): 108 to 358 s each on 16 vCPUs (AMD EPYC, Intel Xeon, Intel Xeon 6975P-C).", "r²SCAN+rVV10 relaxation of a molecule in our DFT code, with the learned potential PET-MAD choosing the steps, 2 runs (2 to 4 atoms): 14 to 22 s each on 8 vCPUs (AMD EPYC, Intel Xeon).", "r²SCAN+rVV10 single point of a molecule in our DFT code, with a search for lower electronic states, 2 runs (2 to 4 atoms): 15 to 45 s each on 8 vCPUs (AMD EPYC, Intel Xeon).", "r²SCAN+rVV10 search for saddles and their ends in our DFT code, with the learned potential PET-MAD choosing the steps (88 atoms): 906 s on 16 vCPUs (AMD EPYC).", "search for the lowest product with the learned potential PET-MAD and D3(BJ) (88 atoms): 122 s on 16 vCPUs (Intel Xeon).", "rev-vdW-DF2 single point in our DFT code, with a search for lower electronic states, 2 runs (84 to 86 atoms): 75 to 104 s each on 16 vCPUs (AMD EPYC).", "RPBE single point in our DFT code, with a search for lower electronic states, 2 runs (84 to 86 atoms): 101 to 209 s each on 16 vCPUs (Intel Xeon, Intel Xeon 6975P-C).", "HSE06-D3(BJ) single point in our DFT code, with a search for lower electronic states (86 atoms): 26 s on one H100.", "ωB97M-V single point in our DFT code, with a search for lower electronic states (86 atoms): 67 s on one H100.", "rev-vdW-DF2 single point of a molecule in our DFT code, with a search for lower electronic states, 2 runs (2 to 4 atoms): 17 to 30 s each on 8 vCPUs (AMD EPYC, Intel Xeon).", "RPBE single point of a molecule in our DFT code, with a search for lower electronic states, 2 runs (2 to 4 atoms): 7 to 9 s each on 8 vCPUs (AMD EPYC).", "HSE06-D3(BJ) single point of a molecule in our DFT code, with a search for lower electronic states, 2 runs (2 to 4 atoms): 16 to 21 s each on 8 vCPUs (AMD EPYC).", "ωB97M-V single point of a molecule in our DFT code, with a search for lower electronic states, 2 runs (2 to 4 atoms): 33 to 34 s each on 8 vCPUs (AMD EPYC).", "HSE06-D3(BJ) single point in our DFT code, with a search for lower electronic states (84 atoms): 21 s on one H200.", "ωB97M-V single point in our DFT code, with a search for lower electronic states (84 atoms): 47 s on one H200.", "rev-vdW-DF2 single points on 4 structures in our DFT code, with a search for lower electronic states (88 atoms): 480 s on 16 vCPUs (Intel Xeon 6975P-C).", "RPBE single points on 4 structures in our DFT code, with a search for lower electronic states (88 atoms): 373 s on 16 vCPUs (Intel Xeon 6975P-C).", "HSE06-D3(BJ) single points on 4 structures in our DFT code, with a search for lower electronic states (88 atoms): 115 s on one H100.", "ωB97M-V single points on 4 structures in our DFT code, with a search for lower electronic states (88 atoms): 240 s on one H100.", "r²SCAN+rVV10 force constants by finite differences in our DFT code, 5 runs (84 to 88 atoms): 597 to 1,867 s each on 16 vCPUs (AMD EPYC, Intel Xeon).", "r²SCAN+rVV10 force constants by finite differences in our DFT code, 2 runs (2 to 4 atoms): 60 to 68 s each on 8 vCPUs (AMD EPYC, Intel Xeon).", "single points of a molecule or a capped cluster in HSE06-D3(BJ), ωB97M-V, r²SCAN+rVV10, in a triple-zeta basis, in our DFT code, 7 runs (2 to 18 atoms): 8 to 147 s each on 8 vCPUs (AMD EPYC, Intel Xeon).", "CCSD(T) of a molecule or a capped cluster in a triple-zeta basis, with MP2 in a quadruple-zeta one, in our DFT code (14 atoms): 54 s on 16 vCPUs (AMD EPYC).", "CCSD(T) of a molecule or a capped cluster in a triple-zeta basis, with MP2 in a quadruple-zeta one, in our DFT code, 2 runs (2 to 4 atoms): 15 to 27 s each on 8 vCPUs (AMD EPYC, Intel Xeon).", "CCSD(T) of a molecule or a capped cluster in a triple-zeta basis, with MP2 in a quadruple-zeta one, in our DFT code, 4 runs (16 to 18 atoms): 79 to 184 s each on 32 vCPUs (AMD EPYC, Intel Xeon)."]}